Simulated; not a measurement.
{"title": "A matched pair for the selective deposition of Mo: MoCl₅, with nPrCOOH as the inhibitor, on TiN(100) and on Al₂O₃", "precursor": "MoCl₅ [molybdenum pentachloride]", "inhibitor": "nPrCOOH [butanoic acid]", "co-reactant": "H₂ [hydrogen]", "series": ["Selective deposition: MoCl₅ [molybdenum pentachloride], after each inhibitor, on two surfaces. The first is bare TiN(100), and the second is amorphous Al₂O₃ with 7.2 OH per nm²"], "method": "Plane-wave PAW DFT, on periodic slabs. Learned potentials quenched any glass and proposed the poses and paths, and r²SCAN+rVV10 refined the lowest, so it gives the structures, bond lengths and charges. The other functionals' energies are single points on those structures, with hybrids only where the slab has a gap. A lower pose or path may exist, and only a few sorts of first reaction were searched. On a layer those were up to three sorts at what is left of the surface, and one attack on the inhibitor.", "known_errors": "Such calculations failed our test of whether they predict a measured selectivity. A kinetic rule, which we fixed beforehand, turned their energies into a call of growth on one surface, on the other, or with no selectivity. It was right for 22 of 50 published cases (44%), where always saying “no selectivity” is right for 25. Of the 25 selective cases it got 6 and had 3 backwards, and it called 9 of the other 25 selective. Where all the functionals agreed it was right for 19 of 38. On 24 further cases it got 11, as does that same guess. This tests the slabs, the energies and that rule together, and says nothing of any one energy's accuracy. The simpler comparisons of rates that are given here weren't tested themselves, and neither they nor the methods' agreement should be read as a forecast of whether or where a film grows. Each surface is one small, ideal patch, which is taken to stay as it is. A rate is that of the most reactive site that was found, however scarce, so a face with few such sites can seem as reactive as one with many. Steps, grain boundaries, dirt, later reactions, the precursor's decomposition in the gas and the growth of nuclei are left out, so a ratio of first steps' rates isn't a film's selectivity. This method's transition states missed our check against measurements: r²SCAN+rVV10 put 18 of 19, mostly of small molecules on silicon and metals, lower against the gas than experiments do, and was off by 0.38 eV on average (76% of their mean size, or 3.7 decades in a rate at 250 °C), and rev-vdW-DF2 by 0.30 eV (59%). A second check judged r²SCAN+rVV10's mean errors by pass marks that we fixed beforehand. Its measurements are mostly of small molecules, and its desorptions mostly of weakly bound ones, near 200 K. The 55 free-energy barriers to desorption from metals were 22% off, mostly too high, which passes, but is no better than guessing one value for all (rev-vdW-DF2 was 30% off, mostly too low, and misses). Without Au and Ag r²SCAN+rVV10's error is 32%, which would miss. The 31 on bare oxides and graphite were 18% off, which passes (rev-vdW-DF2 was 29% off, and misses). The 20 prefactors of desorption were 1.5 decades off, mostly too high, which only just passes, but is no better than guessing one value for all. The 16 free-energy barriers to a first reaction on metals were 26% off, mostly too low, which misses (rev-vdW-DF2 was 26% off, mostly too low, and misses). The 14 free-energy barriers to a layer's decomposition on metals were 51% off, mostly too high, which misses, and is no better than guessing one value for all (rev-vdW-DF2 was 50% off, and misses). The worst was four times too high, in a perfect layer that left its fragments no free site, and 3 more layers gave no value. The 10 chances that a precursor reacts at a collision were 4.2 decades off, too high in 8, which misses, and is no better than guessing one value for all (rev-vdW-DF2 was 4.0 decades off, too high in 8, and misses). About half of those references are our estimates from the dose that saturates a face, whereas the calculation is for its best site. The 12 chances that H₂ or CH₄ reacts at a collision with a metal were 1.6 decades off, too high in 12, which passes (rev-vdW-DF2 was 1.0 decades off, too high in 10, and passes). The 43 full layers' densities were 27% off, which misses. On metals the outcome was right for 42 of 43 molecules that react on heating, and 18 of 27 that leave whole, which misses. Another 5 of its slowest cases hadn't ended. No rate was checked for a precursor of Mo, Ru or Hf, on a native oxide, or for any precursor on a layer. The Al₂O₃ slab isn't in its lowest form. The values here count from the slab as it was prepared, unless they say otherwise.", "definitions": "Energies are electronic ones, in eV, with no zero-point term. A binding energy, a top and a reaction energy count from the surface and the molecule apart, and are negative where they lie lower. A reaction's top is its highest saddle, or what stands in for one, and its products may lie higher still. Its barrier is that top above the whole molecule's bound state, as it's given. No barrier was searched between that state and the gas or a path's start, so the desorption barrier is taken as the binding's size. A reaction's values are those of the site where its path was followed, and its product may lie lower at another. A table of the fastest reaction's rates takes each method's own fastest at each temperature. But on a layer each reaction's way in from the gas was followed too, and gives the top where it's the harder step. A layer's loss counts from the intact layer, with any co-reactant apart. It's that of one of the better-held molecules, so a weaker one may go sooner, and the last ones later. A method that has no value for it is given r²SCAN+rVV10's in the fates. Those and the uptakes are a freshly dosed layer's, before any co-reactant. A star marks what is bound to the surface, and ·H a molecule or ligand that has taken up a hydrogen.", "rates": {"about": "Rates are by transition-state theory, from each named method's energies on r²SCAN+rVV10's structures, with a value for each temperature. The spread is the range of the methods' logarithms. rev-vdW-DF2 and optB88-vdW are close kin, so their agreement shows little. Gases are ideal, with their translation, rigid rotation, symmetry number and spin. Calculated vibrations are r²SCAN+rVV10's harmonic ones, of the whole molecule and of the surface's light atoms that it engages. A small imaginary one counts as real, and any under 50 cm⁻¹ is raised to that. Vibrations from the clean face are r²SCAN+rVV10's harmonic ones for the same sort of state without the inhibitor, so they leave out any entropy that crowding takes. Estimated vibrations come from a rule of ours, which turns a gas's rigid motions into soft vibrations and is fitted to calculated ones, so their prefactors are only typical ones. On 919 calculated states, most of them outside that fit, it misses the free energy's thermal part by 12% on average (about 13-fold in a rate at 280 °C), and by far more with bulky ligands, so it's shifted to match a like calculated state where there is one. Every site is taken to cover 0.2 nm², to match the calculated one, to ignore its neighbours and to trap each molecule that strikes it while it's empty. Desorption follows from that by detailed balance. “At once” marks a constant over kT/h, about 10¹³ s⁻¹, where this theory fails and no spread is given. A reaction's rate is how fast an unreacted site is converted for good, if that were its only reaction. A product can fall back until its by-product leaves, or until a further step uses it up, which is assumed to take a second. Only the time that a site spends unreacted is counted, so a rate can exceed that step's. A layer's group that leaves as a molecule counts as lost only once it's in the gas. An H atom that splits off an arriving molecule on a metal is assumed not to return. The rate includes the wait for a molecule, so it can't exceed the collisions, and methods that all reach that limit may still differ on the barrier. Tunnelling, other conformers and a weakly bound molecule's free gliding are left out, so the spread isn't the whole error. These are single steps on an ideal face, and not rates of growth.", "celsius": [250, 400, 550], "pressures_Pa": {"precursor": 10, "inhibitor": 100, "co-reactant": 100}}, "surfaces": {"TiN(100)": {"is": "bare TiN(100)", "work_function_eV": {"r²SCAN+rVV10": 2.79}}, "Al₂O₃": {"is": "amorphous Al₂O₃ with 7.2 OH per nm²", "note": "This is one patch of 1.1 nm² of one glass, whose sites differ from each other and from other patches'.", "its_form_here": "These are the values of another form of the surface, 0.15 eV below the prepared one in r²SCAN+rVV10, to which it relaxed once a molecule was taken off.", "slab's_band_edges_from_the_vacuum_eV": {"r²SCAN+rVV10": {"highest_filled": -6.02, "lowest_empty": -1.62}, "HSE06-D3(BJ)": {"highest_filled": -6.81, "lowest_empty": -1.44}}}}, "precursor_on_the_clean_surfaces": {"TiN(100)": {"cell": "1.16 nm², 104 atoms before the gas, 3×3 k-points and 510 eV", "whole_molecule": {"held_by": "4 bonds between its Cl and the face's Ti and 1 bond between its Mo and the face's N", "shortest_distances_Å": {"its Cl to the face's Ti": 2.42, "its Mo to the face's N": 2.23}, "its_most_stretched_bond": "Mo–Cl, by 10%", "bader_charge_of_the_bound_molecule_e": -1.43, "binding_energy_eV": {"r²SCAN+rVV10": -6.57, "rev-vdW-DF2": -5.69, "optB88-vdW": -5.89, "spread": "0.88 eV (13%)"}, "vibrations": "calculated", "desorption": {"log10_prefactor_per_second_at_400_C": 18.9, "log10_rate_constant_per_second": {"r²SCAN+rVV10": [-43.1, -29.3, -20.5], "rev-vdW-DF2": [-34.6, -22.7, -15.1], "optB88-vdW": [-36.6, -24.2, -16.4], "spread": [8.5, 6.6]}}}, "fastest_reaction_by_r²SCAN+rVV10_at_400_C": {"equation": "MoCl₅ → MoCl₄* + Cl*", "doubts": ["Some of these results are doubtful; see the notes after them."], "sort": "scission of its Mo–Cl bond", "lengths_at_its_top_Å": {"Mo–Cl, parting": 3.46}, "bader_charge_of_the_gas's_atoms_at_its_end_e": -1.78, "reaction_energy_eV": {"r²SCAN+rVV10": -6.79, "rev-vdW-DF2": -5.97, "optB88-vdW": -6.19, "spread": "0.82 eV (12%)"}, "vibrations": "calculated", "log10_prefactor_per_second_at_400_C": 12.8, "notes_on_the_results": {"doubts": ["By r²SCAN+rVV10 at 400 °C its product mostly falls back, so its rate rests on the assumed further step, and would be higher if that is quicker."]}}}}, "inhibitor_on_the_clean_surfaces": {"TiN(100)": {"cell": "1.16 nm², 104 atoms before the gas, 3×3 k-points and 540 eV", "whole_molecule": {"held_by": "1 bond between its O and the face's Ti and 1 hydrogen bond between its H and the face's N", "shortest_distances_Å": {"its O to the face's Ti": 2.18, "its H to the face's N": 1.58}, "its_most_stretched_bond": "O–H, by 9%", "bader_charge_of_the_bound_molecule_e": -0.14, "binding_energy_eV": {"r²SCAN+rVV10": -1.34, "rev-vdW-DF2": -1.14, "optB88-vdW": -1.27, "spread": "0.20 eV (15%)"}, "vibrations": "calculated", "desorption": {"log10_prefactor_per_second_at_400_C": 17.8, "log10_rate_constant_per_second": {"r²SCAN+rVV10": [8.2, 9.9], "rev-vdW-DF2": [7.4, 9.8, 11.2], "optB88-vdW": [6.2, 8.8, 10.4]}}}, "fastest_reaction_by_r²SCAN+rVV10_at_400_C": {"equation": "nPrCOOH → C₄H₇O₂* + H*, by O–H scission, with the H going to the face's N", "doubts": ["Some of these results are doubtful; see the notes after them."], "sort": "scission of its O–H bond at the face's N", "lengths_at_its_top_Å": {"O–H, parting": 1.13, "H–N, forming": 1.41}, "bader_charge_of_the_gas's_atoms_at_its_end_e": -0.41, "reaction_energy_eV": {"r²SCAN+rVV10": -1.93, "rev-vdW-DF2": -1.62, "optB88-vdW": -1.78, "spread": "0.31 eV (16%)"}, "vibrations": "calculated", "notes_on_the_results": {"doubts": ["By r²SCAN+rVV10 at 400 °C its H could return within a second, so its rate holds only if that H is carried off."]}}}, "Al₂O₃": {"whole_molecule": {"held_by": "1 bond between its O and the face's Al and 1 hydrogen bond between its H and the face's O", "shortest_distances_Å": {"its O to the face's Al": 1.89, "its H to the face's O": 1.48}, "its_most_stretched_bond": "O–H, by 9%", "bader_charge_of_the_bound_molecule_e": -0.08, "binding_energy_eV": {"r²SCAN+rVV10": -1.56, "rev-vdW-DF2": -1.4, "optB88-vdW": -1.56, "HSE06-D3(BJ)": -1.5, "ωB97M-V": -1.49, "spread": "0.16 eV (10%)"}, "vibrations": "calculated", "desorption": {"log10_prefactor_per_second_at_400_C": 18.6, "log10_rate_constant_per_second": {"r²SCAN+rVV10": [4.4, 7.6, 9.6], "rev-vdW-DF2": [5.9, 8.7, 10.5], "optB88-vdW": [4.3, 7.5, 9.5], "HSE06-D3(BJ)": [8.0, 9.9], "ωB97M-V": [5.1, 8.1, 10.0]}}}, "fastest_reaction_by_r²SCAN+rVV10_at_400_C": {"equation": "OH* + nPrCOOH → C₄H₇O₂* + H₂O", "sort": "condensation of its O–H with the face's O–H group", "lengths_at_its_top_Å": {"O–H, parting": 1.03, "H–O, forming": 1.52, "Al–O, forming": 2.65}, "reaction_energy_with_the_by_product_in_the_gas_eV": {"r²SCAN+rVV10": -0.76, "rev-vdW-DF2": -0.66, "optB88-vdW": -0.8, "HSE06-D3(BJ)": -0.86, "ωB97M-V": -0.82, "spread": "0.20 eV (26%)"}, "the_same_with_the_product_settled_to_a_lower_form_which_the_rates_do_not_use_eV": {"r²SCAN+rVV10": -0.92, "rev-vdW-DF2": -0.77, "optB88-vdW": -0.93, "HSE06-D3(BJ)": -0.92, "ωB97M-V": -1.03, "spread": "0.26 eV (28%)"}, "desorption_barrier_of_the_by_product_eV": {"r²SCAN+rVV10": 0.38, "rev-vdW-DF2": 0.33, "optB88-vdW": 0.34, "HSE06-D3(BJ)": 0.21, "ωB97M-V": 0.25, "spread": "0.17 eV (45%)"}, "vibrations": "calculated and estimated", "log10_prefactor_per_second_at_400_C": 12.8}, "other_reactions": [{"equation": "nPrCOOH → C₄H₇O₂* + H*", "r²SCAN+rVV10": {"reaction_energy_eV": -1.7}, "notes_on_the_results": {"doubts": ["At 400 °C its product mostly falls back."]}}, {"equation": "nPrCOOH → C₄H₇O₂* + H*, by O–H scission", "doubts": ["Some of these results are doubtful; see the notes after them."], "r²SCAN+rVV10": {"reaction_energy_eV": -1.51}, "notes_on_the_results": {"doubts": ["At 400 °C its product mostly falls back.", "Its reaction energy is that of a lower form of the product, to which no way was calculated."]}}]}}, "inhibitor_layers": {"TiN(100)": {"form": "a layer of C₄H₇O₂ from nPrCOOH, held by O–Ti bonds (nPrCOOH → C₄H₇O₂* + ½ H₂)", "doubts": ["Some of these results are doubtful; see the notes after them."], "molecules_in_the_cell": 10, "molecules_per_nm2": 5.6, "height_Å": 6.8, "bonds_to_the_face": {"O–Ti": {"for_each_molecule": 2.0, "mean_Å": 2.05}}, "share_of_the_face_hidden_from_above": 0.98, "widest_opening_from_above_Å": 0.8, "widest_opening_with_one_missing_Å": 0.8, "energy_of_adding_the_first_eV": {"r²SCAN+rVV10": -2.63, "rev-vdW-DF2": -2.3, "optB88-vdW": -2.51, "spread": "0.33 eV (13%)"}, "loss_by_heat": {"equation": "C₄H₇O₂* → C₄H₇O* + O*", "doubts": ["An acid's layer on a metal may also decompose by C–H scission, which wasn't searched, and so may go far sooner than this.", "Some of these results are doubtful; see the notes after them."], "reaction_energy_eV": {"r²SCAN+rVV10": 2.12, "rev-vdW-DF2": 2.2, "optB88-vdW": 2.06, "spread": "0.14 eV (7%)"}, "vibrations": "calculated and estimated", "log10_rate_of_crossing_its_top_per_molecule_per_second": {"r²SCAN+rVV10": [-8.8, -3.9, -0.7], "rev-vdW-DF2": [-9.3, -4.2, -1.0], "optB88-vdW": [-8.2, -3.4, -0.3], "spread": [1.1, 0.8, 0.7]}, "notes_on_the_results": {"doubts": ["By r²SCAN+rVV10 at 400 °C its product mostly falls back, so its rate of crossing is an upper limit on its decomposing by this path.", "In C₄H₇O₂* → C₄H₇O* + O* nothing was followed to the gas. Its products lie where the path ended, which may be far above their lowest places. So the molecule may decompose nearly as fast as it crosses that top.", "The layer is crowded, in that its weakest molecule gains 0.4 eV less than a lone one in r²SCAN+rVV10. Any one molecule's loss can relieve that, so a fast loss may only thin the layer."]}}, "notes_on_the_results": {"doubts": ["The program warned of the cell with 1 molecule (density in vacuum).", "The program warned of the cell with 2 molecules (density in vacuum).", "The program warned of the cell with 3 molecules (density in vacuum).", "The program warned of the cell with 4 molecules (density in vacuum).", "The program warned of the cell with 6 molecules (density in vacuum).", "The program warned of the cell with 7 molecules (density in vacuum).", "The program warned of the cell with 8 molecules (density in vacuum).", "The program warned of the cell with 9 molecules (density in vacuum).", "The program warned of the cell with 10 molecules (density in vacuum).", "The program warned of the cell with 11 molecules (density in vacuum)."]}}, "Al₂O₃": {"form": "a layer of C₄H₇O₂ from nPrCOOH, held by O–Al bonds, in place of some of the face's OH (nPrCOOH + OH* → C₄H₇O₂* + H₂O)", "molecules_in_the_cell": 5, "molecules_per_nm2": 4.5, "height_Å": 4.4, "bonds_to_the_face": {"O–Al": {"for_each_molecule": 1.8, "mean_Å": 1.91}, "C–Al": {"for_each_molecule": 0.2, "mean_Å": 2.37}}, "hydrogen_bonds": {"the face's O–H to its O": {"for_each_molecule": 0.4, "mean_Å": 1.85}}, "share_of_the_face_hidden_from_above": 0.96, "widest_opening_from_above_Å": 1.0, "widest_opening_with_one_missing_Å": 3.8, "face's_protons_left_in_the_cell": {"O–H": 3}, "energy_of_adding_the_first_eV": {"r²SCAN+rVV10": -0.92, "rev-vdW-DF2": -0.78, "optB88-vdW": -0.93, "HSE06-D3(BJ)": -0.92, "ωB97M-V": -1.03, "spread": "0.25 eV (27%)"}, "loss_by_heat": {"equation": "C₄H₇O₂* + H* → nPrCOOH", "doubts": ["Some of these results are doubtful; see the notes after them."], "reaction_energy_with_the_by_product_in_the_gas_eV": {"r²SCAN+rVV10": 1.58, "rev-vdW-DF2": 1.39, "optB88-vdW": 1.68, "HSE06-D3(BJ)": 1.56, "ωB97M-V": 1.7, "spread": "0.31 eV (20%)"}, "vibrations": "calculated", "log10_rate_per_molecule_per_second": {"r²SCAN+rVV10": [4.2, 7.3, 8.8], "rev-vdW-DF2": [6.0], "optB88-vdW": [3.2, 6.6, 8.5], "HSE06-D3(BJ)": [4.4, 7.3, 8.6], "ωB97M-V": [3.1, 6.4, 8.1]}, "notes_on_the_results": {"doubts": ["The layer is crowded, in that its weakest molecule gains 0.6 eV less than a lone one in r²SCAN+rVV10. Any one molecule's loss can relieve that, so a fast loss may only thin the layer."]}}, "loss_by_H₂": {"equation": "C₄H₇O₂* + H₂ → nPrCOOH + H*", "doubts": ["Some of these results are doubtful; see the notes after them."], "reaction_energy_with_the_by_product_in_the_gas_eV": {"r²SCAN+rVV10": 2.1, "rev-vdW-DF2": 1.97, "optB88-vdW": 2.32, "HSE06-D3(BJ)": 1.94, "ωB97M-V": 2.19, "spread": "0.38 eV (18%)"}, "vibrations": "calculated", "log10_rate_per_molecule_per_second": {"r²SCAN+rVV10": [-14.3, -10.2, -7.7], "rev-vdW-DF2": [-14.5, -10.4, -7.8], "optB88-vdW": [-15.6, -11.2, -8.5], "HSE06-D3(BJ)": [-13.7, -9.8, -7.3], "ωB97M-V": [-15.8, -11.4, -8.7], "spread": [2.1, 1.6, 1.4]}, "notes_on_the_results": {"doubts": ["A stretch of its way has no located saddle, and a higher one may lie there.", "The layer is crowded, in that its weakest molecule gains 0.6 eV less than a lone one in r²SCAN+rVV10. Any one molecule's loss can relieve that, so a fast loss may only thin the layer."]}}}}, "precursor_on_a_full_layer": {"TiN(100)": {"cell": "1.78 nm², with 290 atoms in the slab and its layer, 2×2 k-points and a cutoff of 540 eV", "doubts": ["Some of these results are doubtful; see the notes after them."], "whole_molecule": {"held_by": "the charge that it has traded with the surface, with no bond or hydrogen bond, going by distances", "shortest_distances_Å": {"its Cl to an inhibitor's H": 2.51}, "height_of_its_Mo_above_the_undisturbed_layer's_highest_heavy_atom_Å": 2.0, "bader_charge_of_the_bound_molecule_e": -0.8, "binding_energy_eV": {"r²SCAN+rVV10": -1.82, "rev-vdW-DF2": -1.33, "optB88-vdW": -1.61, "spread": "0.49 eV (27%)"}, "vibrations": "estimated", "desorption": {"log10_prefactor_per_second_at_400_C": 16.8, "log10_rate_constant_per_second": {"r²SCAN+rVV10": [0.7, 4.3, 6.6], "rev-vdW-DF2": [8.0, 9.6], "optB88-vdW": [2.7, 5.9, 7.8]}}}, "note_on_the_rates": "They take the molecule to wait as the bound ion, whose coverage isn't known. An empty site's rate, which is an upper limit, has a log10 of -15.7 at 400 °C in r²SCAN+rVV10.", "other_reactions": [{"equation": "MoCl₅ → MoCl₄* + Cl*", "doubts": ["Some of these results are doubtful; see the notes after them."], "notes_on_the_results": {"doubts": ["At 400 °C its product mostly falls back.", "Its saddle wasn't followed down to the reactants and the products.", "Its product has a MoCl₄ with no bond to the face or the layer. Whether that would stay wasn't calculated."]}}], "notes_on_the_results": {"doubts": ["The bound precursor is partly or wholly an ion, with no bond to the face or the layer. Such ions repel, so this binding holds only for about one to a cell, and doesn't show that they would fill the sites. No hybrid checked that transfer of charge, which semilocal functionals tend to overstate."]}}}, "precursor_on_a_layer_with_one_molecule_missing": {"Al₂O₃": {"note": "These take the layer as given, though r²SCAN+rVV10 doesn't show it to stay at 250 or 400 or 550 °C.", "whole_molecule": {"held_by": "bonding of its Mo to an inhibitor's O and bonding of its Cl to the face's Al", "shortest_distances_Å": {"its Cl to the face's Al": 2.58, "its Mo to an inhibitor's O": 2.16}, "height_of_its_Mo_above_the_undisturbed_layer's_highest_heavy_atom_Å": -0.9, "bader_charge_of_the_bound_molecule_e": -0.12, "binding_energy_eV": {"r²SCAN+rVV10": -1.45, "rev-vdW-DF2": -1.2, "optB88-vdW": -1.56, "HSE06-D3(BJ)": -1.47, "spread": "0.36 eV (25%)"}, "vibrations": "estimated", "desorption": {"log10_prefactor_per_second_at_400_C": 17.2, "log10_rate_constant_per_second": {"r²SCAN+rVV10": [3.2, 6.3, 8.3], "rev-vdW-DF2": [5.6, 8.2, 9.8], "optB88-vdW": [2.1, 5.5, 7.6], "HSE06-D3(BJ)": [3.0, 6.2, 8.1], "spread": [3.5, 2.7, 2.2]}}}, "other_reactions": [{"equation": "MoCl₅ → MoCl₄* + Cl*", "notes_on_the_results": {"doubts": ["It rises to its products, with no saddle.", "At 400 °C its product mostly falls back.", "The search met a form of the layer that lies 0.35 eV below the one that it was given, and its energies count from that."]}}, {"equation": "[C₄H₇O₂]* + MoCl₅ → Cl* + [C₄H₇O₂]MoCl₄*, where the inhibitor's group is in square brackets", "doubts": ["Some of these results are doubtful; see the notes after them."], "notes_on_the_results": {"doubts": ["At 400 °C its product mostly falls back.", "Its saddle wasn't followed down to the reactants and the products.", "The search met a form of the layer that lies 0.35 eV below the one that it was given, and its energies count from that.", "Other bonds changed too, or an inhibitor was pushed up, and the energies include that."]}}], "notes_on_the_results": {"doubts": ["The search met a form of the layer that lies 0.35 eV below the one that it was given, and its energies count from that."]}}}, "comparison": {"about": "These are calculated steps on ideal slabs, and no forecast of whether or where a film grows, even where the methods agree. A rule that we built on such steps called 22 of 50 published cases of selective deposition rightly (44%), where always saying “no selectivity” gets 25. What follows comes from the same states as the rates above. The precursor's uptake is how often an empty site gains it for at least a second. Where the bound molecule stays that long, every collision is assumed to count, less any that a calculated saddle before that state turns back. Otherwise it's the collisions times the chance of its likeliest reaction that leaves its central atom there. It has a range where a product can fall back or carry that atom off, or where the whole molecule, if it ignored its neighbours, would fill most sites but leaves within a second, as the further step that uses that state up takes a second or no time. Where r²SCAN+rVV10 has a by-product leave within that second, its calculated exit is the further step, and gives no range. By our own criterion the inhibitor stays where a lone molecule takes the layer's form within 100 s at 100 Pa, and then can't return to the gas within a second. A form that loses an H to a metal, or an acidic one to a bare metallic nitride's N or a metal's adsorbed O (whose hop to the metal is assumed), stays instead unless it's over 0.2 eV uphill in free energy, with that H adsorbed or gone as H₂ at 0.1 Pa, and always where we lack the H's energy. The layer is then taken to be complete, unless heat removes one of its molecules, or takes one over the top of a scission on a metal (other than a β hydrogen's), within a second, which may only thin it, and the precursor then has no rate. Nor has it where a form that wouldn't last crosses such a top, or loses one of two fragments other than H, sooner than it returns to the gas. Otherwise, where no form stays the surface is taken to be clean, though a few molecules may still break there, and where only another form does, whose layer wasn't calculated, the precursor has no rate. A layer is full by our own cut-off on what a further molecule gains, and a missing molecule's site is as it was before the inhibitor came. Further bonds, cross-links and reactions of a molecule's leftover ligands are left out, and only a few sorts of loss were searched. A form that has given off a by-product is assumed not to return, though on a hydroxylated oxide it might, by taking a neighbouring OH's proton.", "the_inhibitor's_fate": {"TiN(100)": {"note": "These leave out a possible way of decomposing, which wasn't searched.", "r²SCAN+rVV10": ["stays", "stays", "stays"], "rev-vdW-DF2": ["stays", "stays", "stays"], "optB88-vdW": ["stays", "stays", "stays"]}, "Al₂O₃": {"r²SCAN+rVV10": ["thins or decomposes", "thins or decomposes", "thins or decomposes"], "rev-vdW-DF2": ["thins or decomposes", "thins or decomposes", "thins or decomposes"], "optB88-vdW": ["thins or decomposes", "thins or decomposes", "thins or decomposes"], "HSE06-D3(BJ)": ["thins or decomposes", "thins or decomposes", "thins or decomposes"], "ωB97M-V": ["thins or decomposes", "thins or decomposes", "thins or decomposes"]}}, "log10_of_the_precursor's_uptake_on_TiN(100)_over_that_on_Al₂O₃": {"without the inhibitor": {"r²SCAN+rVV10": [0.0, 0.0, 0.0], "rev-vdW-DF2": [0.0, 0.0, 0.0], "optB88-vdW": [0.0, 0.0, 0.0], "spread": [0.0, 0.0, 0.0]}}, "at_400_C": {"the inhibitor": "By r²SCAN+rVV10, on TiN(100) the inhibitor stays, and on Al₂O₃ it thins or decomposes. On TiN(100) the layer's form lasts only if the H that it loses is carried off. On TiN(100) the layer may decompose far sooner than calculated, by a scission that wasn't searched. On TiN(100) no rate is given for the layer's loss by H₂. On Al₂O₃ heat removes a better-held molecule of the layer in about 10^-7 s (C₄H₇O₂* + H* → nPrCOOH, +1.6 eV). What that leaves can differ from the calculated gap.", "without the inhibitor": "By r²SCAN+rVV10, on TiN(100) the precursor binds by 6.6 eV and stays, and is assumed to be taken up at every collision, which is an upper limit, as any barrier on its way in is left out. On Al₂O₃ the precursor is taken up by reacting (O–H* + MoCl₅ → O–MoCl₄* + HCl), at about 10^4 s⁻¹. On Al₂O₃ part of that reaction's way has no calculated top, so the rate may be too high. Its calculated uptake is within tenfold on the two by all 3 methods. It's over 1 s⁻¹ on both by all 3 methods."}}, "run_times": {"about": "Measured hours of all the calculations that this pair draws on, most of which other records share. A card is a GPU.", "programs": ["dft", "dft", "PET-MAD-S 1.6.0", "simple-dftd3 1.7"], "r²SCAN+rVV10": {"core_hours": 2937.52}, "rev-vdW-DF2": {"core_hours": 266.54}, "optB88-vdW": {"core_hours": 273.05}, "HSE06-D3(BJ)": {"core_hours": 84.86, "card_hours": 0.09}, "ωB97M-V": {"core_hours": 124.58, "card_hours": 0.03}, "searches, and other runs": {"core_hours": 1251.49, "card_hours": 0.34}}}